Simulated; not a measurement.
{"formula": "HfO2", "space_group": "P4_2/nmc", "property": "large polarons", "method": {"name": "r²SCAN, by Fröhlich's model and Feynman's solution of it, from the band masses, the Born charges and the vibrations at Γ", "program": "dft", "known_error": "In our tests on six simple semiconductors and halides, the electrons' coupling lay within 20% of the value that follows from measurements in five (listed by Devreese, arXiv:cond-mat/0004497) and was half of it in CuCl (whose measured phonon we took from memory), and holes, edges of d or f bands and compounds of Pb, Bi or Po weren't tested."}, "notes": ["Spin–orbit coupling is left out. Where the edge is made of the p, d or f levels of Hf, it can change a mass severalfold, and the other values change with the mass.", "Masses are in electron masses, at the polar phonons' energy from each band edge, and α is the Fröhlich coupling. The model leaves out short-range forces, which can trap a carrier whatever its α.", "The remaining notes are on the crystal's structure and ground state.", "The gap in r²SCAN is typically 20 to 30% too narrow, by our tests."], "structure": {"origin_choice": 2, "cell": {"a": 3.577, "c": 5.202}, "sites": [["Hf", "2a", 0.75, 0.25, 0.75], ["O", "4d", 0.25, 0.25, 0.0539]], "relaxed_in": "r²SCAN", "starting_structure": "a calculated one from the Materials Project"}, "values": {"electron_frohlich_coupling": 3.11, "electron_polaron_binding_meV": 189, "electron_polaron_mass_m_e": 1.8, "hole_frohlich_coupling": null, "hole_polaron_binding_meV": null, "hole_polaron_mass_m_e": null, "mean_longitudinal_polar_phonon_meV": 58}, "ground_state": {"method": "r²SCAN", "program": "dft", "energy_above_hull_meV_per_atom": 48, "magnetic_order": "none"}, "notes_on_the_results": {"notes": ["ε∞ is 4.73 and ε₀ is too large to be sure of, and 1/ε∞ − 1/ε₀, as a mean over directions, is 0.201. The longitudinal polar modes that screen most lie between 22 and 90 meV. One mean stands for them only roughly.", "Electrons, at Γ: the conductivity mass is 0.92, and α uses ⟨√m⟩² = 0.94, over 2 bands. Summed over the polar modes, α is 3.11, and with a mean phonon of 58 meV the length √(ħ/2mω) is 8.4 Å. The polaron is bound by 189 meV, and its mass is 1.8. The bands' mixing, which is left out, would make the polaron heavier.", "Holes, at Z: the conductivity mass is 1.5, and α uses ⟨√m⟩² = 1.7, over 2 bands. Summed over the polar modes, α is 4.16, and with a mean phonon of 58 meV the length √(ħ/2mω) is 6.3 Å. The polaron is bound by 256 meV, and its mass is 6.5. With the band's anisotropy, the coupling is taken to add to the polaron's mass as α = 5.23 would in a round band. The bands' mixing, which is left out, would make the polaron heavier. By direction and band, the masses run from about 0.74 to 9.7 or more, so one mass stands for them only roughly. None of these numbers for the holes counts as a value, since in r²SCAN another valley, or a flat stretch of the band, lies within 0.05 eV of their edge, and the model leaves that out.", "The remaining notes are on the crystal's structure and ground state.", "The crystal lies 48 meV per atom above another structure of this formula, a measured one (COD 1528988) in space group P2_1/c."]}, "run_times": {"this_property": ["r²SCAN DFPT Γ-point phonons, permittivity and Born charges with their ground state (6 atoms, 150 k-points, 600-point k-mesh for the field's response in a reduced basis): 3.4 min on 4 vCPUs (Intel Xeon).", "r²SCAN single point with band energies, 4 runs (6 atoms, 150 k-points): from 2 s to 7 s (both of those: bands at 49 k-points) on 4 vCPUs, summing to 19 s.", "Together these used 15 vCPU-minutes."]}}